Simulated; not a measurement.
{"material": "amorphous Si₆₄Al₂₇Ca₉ oxynitride with 23% N", "nominal_atomic_percent": {"Al": 10.42, "Ca": 3.47, "N": 14.13, "O": 47.29, "Si": 24.69}, "how_its_cells_were_made": "The learned potential PET-MAD-S 1.6 cooled 6 melts of about 98 atoms (starting temperature 3500 to 4100 K) at 77 to 90 K/ps, with its pressure corrected to DFT's, to 45% of their starting temperature, and then to 300 K in a few ps. VASP, in r²SCAN+rVV10 without spin, then relaxed each glass's atoms and volume at 0 K. Springs kept the hot anions from pairing. So fast a quench leaves more disorder than a real glass has, and the composition may really crystallise or unmix.", "cell": "Number 3 of 6. One cell's values scatter about the glass's.", "atoms_in_the_cell": {"Al": 10, "Ca": 4, "N": 14, "O": 46, "Si": 24}, "structure": {"method": "A learned potential's quench, last relaxed in r²SCAN+rVV10 by our DFT code.", "cubic_cell_side_angstrom": 10.855, "positions_angstrom": {"Al": [[0.33, 5.02, 8.13], [8.45, 9.49, 9.25], [0.72, 10.78, 6.29], [8.13, 3.42, 7.69], [10.43, 8.33, 4.79], [6.83, 4.37, 5.06], [2.73, 7.97, 3.44], [10.69, 0.94, 9.29], [2.84, 1.91, 5.87], [4.21, 5.53, 5.08]], "Ca": [[6.18, 9.58, 4.33], [10.01, 7.08, 10.36], [7.73, 5.87, 2.39], [5.44, 2.92, 2.76]], "N": [[7.99, 0.28, 4.32], [7.69, 8.3, 10.51], [5.2, 10.27, 6.28], [9.45, 8.86, 3.38], [0.21, 4.88, 4.79], [5.39, 9.35, 0.59], [0.67, 2.48, 3.26], [10.08, 0.34, 2.17], [0.9, 0.7, 10.8], [0.83, 7.47, 3.46], [9.69, 7.11, 5.95], [2.84, 2.2, 1.73], [3.51, 8.28, 1.85], [3.59, 2.29, 7.45]], "O": [[6.63, 6.51, 8.52], [0.37, 8.98, 6.28], [3.13, 10.63, 8.76], [3.34, 4.3, 5.94], [9.52, 10.61, 10.22], [1.88, 0.07, 3.08], [6.55, 3.82, 1.15], [9.5, 2.66, 4.86], [7.51, 3.54, 9.31], [3.35, 1.98, 10.02], [9.06, 3.63, 0.62], [0.11, 0.35, 7.77], [10.18, 2.59, 9.3], [6.81, 7.86, 2.37], [9.65, 8.44, 8.49], [10.85, 8.91, 0.97], [9.62, 4.58, 7.09], [7.75, 5.71, 10.75], [3.26, 8.13, 9.94], [5.49, 4.89, 4.04], [0.82, 3.44, 0.59], [3.16, 10.68, 0.66], [7.68, 10.21, 1.77], [3.1, 8.64, 7.21], [7.52, 10.17, 7.99], [5.26, 9.07, 8.65], [1.15, 2.42, 5.86], [5.5, 0.82, 8.69], [6.94, 2.73, 4.48], [3.58, 8.95, 4.6], [2.85, 6.32, 4.25], [5.33, 6.72, 10.84], [1.87, 4.3, 8.16], [3.6, 1.99, 4.28], [10.83, 0.18, 4.74], [8.01, 1.98, 6.74], [4.5, 0.12, 2.79], [9.8, 6.63, 1.69], [1.76, 4.81, 2.57], [10.5, 5.03, 9.75], [5.2, 6.4, 6.24], [2.5, 0.07, 5.98], [6.81, 4.48, 6.86], [8.3, 5.22, 4.66], [0.58, 6.74, 7.99], [4.53, 4.82, 8.26]], "Si": [[0.39, 0.77, 3.31], [5.94, 10.34, 7.81], [10.6, 10.55, 0.67], [3.15, 1.1, 3.03], [10.5, 7.82, 7.27], [4.16, 9.88, 1.59], [2.47, 1.22, 0.29], [7.6, 4.03, 10.83], [8.77, 10.41, 3.02], [3.93, 1.23, 8.69], [9.61, 5.47, 5.62], [4.33, 7.95, 0.34], [3.65, 9.69, 6.04], [3.3, 3.95, 7.55], [3.65, 9.08, 8.68], [1.3, 5.78, 3.8], [10.37, 3.62, 10.53], [6.94, 8.9, 1.14], [8.13, 1.75, 5.12], [0.18, 3.11, 4.77], [10.41, 7.97, 2.3], [1.51, 3.28, 2.04], [6.8, 6.88, 10.09], [5.74, 5.6, 7.52]]}}, "density": {"method": "The volume that VASP's r²SCAN+rVV10 gave after the learned potential's quench.", "known_error": "It was 4% from the measured density (root mean square) in 45 oxide glasses and dense films.", "g_per_cm3": 2.64}, "thermal_conductivity": {"method": "Calculated by the harmonic theory of Allen and Feldman, in r²SCAN+rVV10 without spin, by our plane-wave PAW DFT code. That relaxed the cell's atoms again at its volume, to 0.003 eV/Å, and found its force constants by perturbation theory, at 500 eV and Γ. They were interpolated to 4×4×4 wavevectors, with the long-ranged forces of the Born charges. A mode's diffusivity sums its couplings to the others by the heat flux, and we gave that sum's delta function a Gaussian's standard deviation of 1.6 meV, which is four spacings of the lower half of the modes. The modes have Bose–Einstein statistics, and the structure is frozen at every temperature. Anharmonicity, the long free paths of sound waves, any electrons' heat and a film's interfaces are left out.", "known_error": "It usually reads low, and it failed its check on films. For about 55 bulk oxide glasses at room temperature, it gave a median 0.8 of the measured value, and 0.65 to 1.1 for eight in ten. About a quarter of those were measured as diffusivities, which we multiplied by our own heat capacities. For 19 oxide and nitride films the median was 0.8 too, but that range was 0.5 to 1.6, and it predicted the changes between one laboratory's films no better than assuming none. In–Zn and In–Ga–Zn oxides read 0.45 to 0.75, and no oxide of Hf or Zr could be checked. Other temperatures are nearly unchecked, and the cold values can be much lower still, as Si₃N₄'s was at 100 K.", "at_300_k_w_per_m_k": 0.949, "along_x_y_and_z_at_300_k_w_per_m_k": [0.829, 0.924, 1.1], "by_temperature_w_per_m_k": {"100 K": 0.424, "150 K": 0.623, "200 K": 0.766, "250 K": 0.871, "300 K": 0.949, "400 K": 1.06, "500 K": 1.12, "600 K": 1.16}}, "dielectric_response": {"method": "Perturbation theory in r²SCAN+rVV10 by our DFT code, on a shifted 2×2×2 mesh, with the ions' part from the harmonic modes at Γ. One soft mode can dominate that part in a cell.", "known_error": "These weren't themselves checked against measurements. In 356 oxide cells both constants were a median 2% above those of a method in VASP, whose static constant erred by about 25% against measured oxides. That one was 1.6 to 1.8 times too high for five of nine films with much La or Zr, and only 0.4 to 0.6 of the four highest measured constants, those of Nb₂O₅, SrTa₂O₆, LaLuO₃ and a bismuth borate.", "electronic_dielectric_constant": 2.71, "static_dielectric_constant": 6.49, "mean_born_charges_e": {"Al": 2.72, "Ca": 2.37, "N": -2.09, "O": -1.77, "Si": 3.08}}, "run_times": ["r²SCAN+rVV10 relaxation, perturbation theory with a field and Allen–Feldman sums in our DFT code (98 atoms): 335 s on 16 vCPUs (AMD EPYC)."]}